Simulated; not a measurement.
{"formula": "Ho5Tl3", "space_group": "P6_3/mcm", "property": "relaxed structure and formation energy", "method": {"name": "r²SCAN", "program": "our DFT code", "known_error": "On compounds of trivalent lanthanides with 4f in the core in our tests, it missed measured volumes by 1.5% and five formation enthalpies by 0.1 eV per atom on average. Its competing phases and elements may have used one too. Put on one zero, their energies agreed within 0.13 meV per atom in nine of ten, but about one magnetic run in fifty ended in another state."}, "notes": ["A learned potential took the relaxation's first steps, and DFT finished it. No distortion of lower symmetry was looked for, except any that an order of spins or orbitals brings, so the crystal may be unstable against one.", "The values with spin–orbit coupling rest on a further run, with no atom moved. All the others leave it out. In our tests on six compounds, our DFT code and VASP differed by 0.01 eV per atom on average in the coupling's effect on the formation energy. The coupling's change in the states at the Fermi level is from a coarse mesh of k-points, which in our tests left it up to 0.06 per eV per atom off.", "The hull is built from a list of measured and predicted phases of these elements, in the same method. Most of those were relaxed by a learned potential and then loosely by DFT, which in a few left the potential's cell as it was.", "The states at the Fermi level are averaged over about 0.1 eV.", "A label such as Ho1 counts that element's sites, in the structure's order.", "Ho is calculated as trivalent, with its 4f electrons held in the core, so their moment and levels are left out. Its PAW file is pslibrary's, regenerated with an added f projector that was set by agreement with VASP.", "Its values with spin–orbit coupling are our DFT code's without it, plus the changes that VASP finds in r²SCAN, since our DFT code can't add it with our PAW files that hold 4f electrons in the core."], "values": {"formation_energy_eV_per_atom": -0.429, "energy_above_hull_meV_per_atom": 12, "band_gap_eV": 0.0, "states_at_fermi_level_per_eV_per_atom": 1.03, "unenhanced_sommerfeld_coefficient_mJ_per_K2_per_mol_of_atoms": 2.42, "density_g_per_cm3": 10.52, "volume_Å3_per_atom": 28.37, "magnetic_order_without_4f_moments": "none", "formation_energy_with_spin_orbit_eV_per_atom": -0.47, "band_gap_with_spin_orbit_eV": 0.0, "states_at_fermi_level_with_spin_orbit_per_eV_per_atom": 1.02, "dimensions_of_bonding": 3, "is_polar": false, "nearest_neighbours_Å": {"Ho–Tl": 3.12}, "neighbours": {"Ho1": "6 Tl at 3.18 Å and 8 Ho (2 at 3.30 and 6 at 3.85 Å)", "Ho2": "5 Tl (2 at 3.12, 1 at 3.22 and 2 at 3.61 Å) and 10 Ho (2 at 3.65, 4 at 3.85 and 4 at 3.91 Å)", "Tl": "9 Ho (7 at 3.12 to 3.22 and 2 at 3.61 Å) and 2 Tl at 3.73 Å"}, "lowest_mixture_of_other_formulas": [{"formula": "Ho3Tl2", "space_group": "I4/mcm", "share_of_atoms": 0.938, "formation_energy_eV_per_atom": -0.47, "structure_is_by_analogy": true}, {"formula": "Ho", "share_of_atoms": 0.062}], "energy_above_that_mixture_meV_per_atom": 12}, "structure": {"cell": {"a": 8.916, "c": 6.593}, "sites": [["Ho", "4d", "1/3", "2/3", 0], ["Ho", "6g", 0.2365, 0, 0.25], ["Tl", "6g", 0.5979, 0, 0.25]], "relaxed_in": "r²SCAN", "before_relaxation": {"source": "a calculated one from the Materials Project", "space_group": "P6_3/mcm", "cell": {"a": 8.918, "c": 6.599}, "sites": [["Ho", "4d", "1/3", "2/3", 0], ["Ho", "6g", 0.2365, 0, 0.25], ["Tl", "6g", 0.5977, 0, 0.25]]}}, "notes_on_the_results": {"notes": ["The formation energy is relative to hcp Ho (with weak ferromagnetic 5d moments in r²SCAN; another order or stacking of that metal may lie slightly lower) and hcp Tl.", "Only estimates put some other structures of this formula higher, so one may still be lower. They rest on stored DFT results in VASP's r²SCAN, shifted by a fit to the scale of our DFT code's r²SCAN. Only the shift depends on structures that a learned potential relaxed. The nearest are in space groups I4/mcm and P4/ncc, and are estimated to lie about 20 and 20 meV per atom higher.", "The relaxed crystal is itself among the listed phases, one from the Materials Project, and the Materials Project or the COD lists a sample in its space group.", "Formation energies here have false steps from one lanthanide to the next. The energy above the hull mostly cancels these steps. These calculations overstate the lanthanides' contraction. In our r²SCAN tests against measured cells, insulators' volumes were typically 2% too large with Pr or Nd and 1 to 2% too small with Dy to Tm, against 0.5% too large with Y, La or Lu.", "No lower state came from starting with parallel or opposed spins.", "Its lanthanide's own metal may have a lower magnetic order or stacking than we have counted, which could raise the energy above the hull slightly.", "In r²SCAN the crystal came out without moments, but a metal with much Ho can have a lower state with weak 5d moments, as the element has. Its formation energy, and any height above the hull, would then be slightly too high."]}, "run_times": {"relaxation_and_ground_state": ["The learned potential PET-OMat, first guess at the structure, which DFT may not use (16 atoms): 11 s on 4 vCPUs (Intel Xeon).", "Our DFT code, r²SCAN single point, 7 runs (16 atoms): from 16 s (96 k-points, light settings) to 59 s (96 k-points, spin-polarised, light settings) on 4 vCPUs (AMD EPYC), summing to 4.8 min.", "Our DFT code, r²SCAN single point, 10 runs: from 16 s (16 atoms, 288 k-points) to 68 s (32 atoms, 48 k-points, spin-polarised, light settings) on 16 vCPUs (AMD EPYC), summing to 6.7 min.", "Our DFT code, r²SCAN relaxation (16 atoms, 150 k-points, 4 steps): 16 s on 16 vCPUs (AMD EPYC).", "Our DFT code, r²SCAN single point with band energies (16 atoms, 150 k-points, bands at 68 k-points): 19 s on 16 vCPUs (AMD EPYC)."]}}